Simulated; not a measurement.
{"formula": "ScZr7", "space_group": "Fm-3m", "property": "optical response and colour of a metal", "method": {"name": "r²SCAN", "program": "dft", "known_error": "In our tests on 21 metals, its reflectance near 633 nm missed the measured one by 4 percentage points in the median, but by 19 to 28 in copper, TiN and AuAl₂, and in an earlier test by 38 in VN."}, "notes": ["The spectrum is that of independent particles, without local fields or spin–orbit coupling. The free electrons' damping isn't calculated, but taken as 0.1 eV. The transitions between bands are smeared by 0.1 eV, and their lifetimes, which would smooth peaks and dips, are left out.", "A reflectance is a flat surface's at normal incidence, and the colour is that of its mirror reflection in daylight. They and ε are means over polarisations. The film is free-standing and has that mean ε, and the sunlight is AM1.5G. The sphere is far smaller than the wavelength, and a value for a range is a mean over photon energy. The dip is the lowest clear local minimum from 390 to 750 nm, and its place is only rough.", "The lowest plasmon is taken as the first energy at which ε₁ rises through zero with an ε₂ under 2, or under 5 if that zero is sharp. The strongest peak of energy loss can lie far higher."], "values": {"unscreened_plasma_energy_of_free_electrons_eV": 5.25, "lowest_plasmon_eV": 7.8, "interband_onset_eV": null, "reflectance_percent": {"450 nm": 50, "550 nm": 56, "633 nm": 59, "650 nm": 60}, "permittivity_at_633_nm": {"ε1": -5.4, "ε2": 18}, "dip_in_reflectance": {"wavelength_nm": 460, "reflectance_percent": 50}, "interband_ε2": {"0.5 eV": 52, "0.75 eV": 44, "1 eV": 37, "1.25 eV": 28, "1.5 eV": 24, "2 eV": 18, "3 eV": 16, "5 eV": 6.4}, "plasmonic_quality_−ε1/ε2_at_633_nm": 0.29, "colour_CIELAB": {"L*": 79, "a*": 1, "b*": 5, "C*": 5}, "sunlight_absorbed_by_an_opaque_piece_percent": 36, "daylight_through_a_10_nm_film_percent": 26, "absorption_of_a_small_sphere_in_water_um2_per_um3": {"400 to 700 nm": 16, "700 to 1350 nm": 4.8}, "mean_interband_ε2_from_800_to_2500_nm": 36}, "structure": {"cell": {"a": 9.078}, "sites": [["Sc", "4a", 0, 0, 0], ["Zr", "4b", 0.5, 0.5, 0.5], ["Zr", "24d", 0, 0.25, 0.25]], "relaxed_in": "r²SCAN", "starting_structure": "a calculated one from the Alexandria database"}, "ground_state": {"method": "r²SCAN", "program": "dft", "energy_above_hull_meV_per_atom": 88, "magnetic_order": "none"}, "notes_on_the_results": {"notes": ["With the transitions between bands, the lowest plasmon lies at 7.80 eV, where the mean ε₁ rises through zero and ε₂, with the free electrons' part, is 1.5.", "The mean ε₂ of the transitions between bands is already over 1 at 0.3 eV, the lowest energy that is looked at, so no onset is given. A clear window, in which it stays under 1 just above the plasmon, is looked for only where the plasmon lies under 5 eV.", "The absorption of a small sphere of it in water has no strong, clear peak between 0.5 and 5 eV, but rises to 73 μm² per μm³ by 5 eV. The sphere's plasmon needs ε₁ near −3.5 and a small ε₂.", "The remaining notes are on the crystal's structure and ground state.", "Another structure of this formula, one from Alexandria in space group Immm, lies 62 meV per atom below the crystal."]}, "run_times": {"this_property": ["r²SCAN single point with independent-particle optics (8 atoms, 7×7×7 k-mesh, 144 bands, k·p interpolation between the k-points): 54 s on 4 vCPUs (Intel Xeon)."]}}